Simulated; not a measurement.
{"formula": "YSc5N6", "space_group": "C2/m", "property": "point defect", "of": {"defect": "interstitial Y"}, "method": {"name": "HSE06 supercell at one k-point, with the atoms held where r²SCAN left them after a search in PBEsol, and corrected for its size", "program": "VASP 6.6.1, with our DFT code for the band gap and the permittivities, and pydefect 0.10.1 for the correction"}, "notes": ["Charges from +3 to +1 were calculated, in a supercell of 72 atoms whose images lie 9.7 Å apart. There, at one mean-value k-point, away from Γ, VASP relaxed six defect structures with PBEsol, and then, with r²SCAN, the best at each charge that the defect held. A relaxation stops, often at its first step in the second functional, once it is predicted to gain under 4 meV more in the first or 8 meV in the second, and that gain is counted. One that runs out of steps may have up to 50 meV left. The size correction (after Kumagai and Oba) uses a static permittivity of 61 to 68 by axis.", "Only its likeliest places were calculated, so a lower one may have been missed. Only the nearest neighbours are listed, so longer bonds may be left out.", "A shallow level's depth isn't the hybrid's own, since the model takes its mass and permittivity from the study in r²SCAN."], "caution": "Some of these results are doubtful; see the notes after them.", "structure": {"cell": {"a": 5.6, "b": 9.701, "c": 5.595, "beta": 109.46}, "sites": [["Y", "2a", 0, 0, 0], ["Sc", "2d", 0, 0.5, 0.5], ["Sc", "4g", 0, 0.3337, 0], ["Sc", "4h", 0, 0.1689, 0.5], ["N", "4i", 0.2582, 0, 0.7446], ["N", "8j", 0.2434, 0.3284, 0.7453]], "relaxed_in": "r²SCAN", "starting_structure": "a calculated one from the Alexandria database"}, "values": {"host_band_gap_eV": 0.95, "stable_charges": [3, 2, 1, 0], "further_charges_may_be_stable": true, "transition_levels": [{"charges": "+3/+2", "above_valence_band_eV": 0.95, "below_conduction_band_eV": 0.0, "kind": "shallow donor"}, {"charges": "+2/+1", "above_valence_band_eV": 0.95, "below_conduction_band_eV": 0.0, "kind": "shallow donor"}, {"charges": "+1/0", "above_valence_band_eV": 0.95, "below_conduction_band_eV": 0.0, "kind": "shallow donor"}]}, "ground_state": {"method": "r²SCAN", "program": "our DFT code", "energy_above_hull_meV_per_atom": 39, "magnetic_order": "none"}, "notes_on_the_results": {"notes": ["VASP then ran HSE06 on two of the defect's structures and on the perfect cell, with the atoms held. Those are the states that were stable in r²SCAN or might become so, and the hybrid hasn't tested any other charge. The valence-band top is the perfect cell's highest level, moved by r²SCAN's step from its k-point to the true top, and the gap of 1.0 eV is HSE06's by our DFT code.", "As the Fermi level rises through the gap, the defect's charge goes from +3 to +2, then +1, then 0. (+3/+2) is shallow: no deeper state of its electron was found, and a hydrogen-like model with a calculated band mass of 0.25 free-electron masses binds it by under 0.01 eV. (+2/+1) is shallow: no deeper state of its electron was found, and a hydrogen-like model with a calculated band mass of 0.25 free-electron masses binds it by under 0.01 eV. (+1/0) is shallow: no supercell had that charge, and a hydrogen-like model with a calculated band mass of 0.25 free-electron masses binds it by under 0.01 eV. No negative state was found to be stable in the gap.", "Counting from the valence-band top, the study from r²SCAN's energies, in the same gap, has (+3/+2) shallow, under 0.01 eV from the conduction-band bottom by a hydrogen-like model; (+2/+1) shallow, under 0.01 eV from the conduction-band bottom by a hydrogen-like model; (+1/0) shallow, under 0.01 eV from the conduction-band bottom by a hydrogen-like model.", "At a charge of +3, it has 4 N at 2.08 to 2.11 Å and 4 Sc at 2.44 to 2.48 Å.", "In HSE06 some of the charge is in a band at a charge of +2, so that state is left out.", "No run was made at a charge of 0, so a deeper state there isn't ruled out. No run was made at a negative charge, since the search stops where PBEsol shows no level of the defect's own for more electrons, so such a state isn't ruled out.", "These further numbers aren't settled. A state at a charge of +2 isn't counted, since some of the charge is in a band. If it is counted, then by HSE06's own states, at +3 and +2, (+3/+2) lies 0.17 eV inside the conduction band. The energy of so spread an electron depends on the cell. At its one k-point, the perfect crystal's lowest empty level lies 0.54 eV above the conduction-band bottom, and the electron gains up to 0.15 eV by exchange with itself.", "The remaining notes are on the crystal's structure and ground state.", "In r²SCAN, a gap as narrow as this crystal's is often half the real one, or less."], "on_the_method": {"known_error": "This sort of defect wasn't checked systematically, but donors' levels deeper than 0.1 eV were 0.3 eV from measured ones on average, and anion vacancies' 0.5 eV."}}, "run_times": {"this_property": ["Our DFT code, r²SCAN single point (12 atoms, 4×4×4 k-mesh): 7 s on 4 vCPUs (Intel Xeon 6975P-C).", "Our DFT code, HSE06 single point with band energies (12 atoms, 5×5×5 k-mesh, bands at 2 k-points): 1.9 min on 16 vCPUs (Intel Xeon).", "Our DFT code, r²SCAN single point with band energies (12 atoms, 135 k-points, bands at 4 k-points): 12 s on 4 vCPUs (Intel Xeon 6975P-C).", "Our DFT code, r²SCAN DFPT Γ-point phonons, permittivity and Born charges with their ground state (12 atoms, 180 k-points, 8×8×8 k-mesh for the density and further k-points of its own for the field's response): 1.9 min on 16 vCPUs (AMD EPYC).", "pydefect, finite-size charge corrections, 9 runs: 1 to 3 s each on 4 vCPUs (AMD EPYC), summing to 18 s.", "Its runs, timed or not, include those on the perfect crystal, and the semilocal search for the defect's structures."]}}